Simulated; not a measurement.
{"formula": "Ta1.875Ru0.125O5", "space_group": "C2/c", "property": "random alloy", "of": {"alloy": "(Ta1-xRux)2O5", "x": 0.062}, "method": {"name": "r²SCAN on a special quasirandom cell of 56 atoms, at 0 K and without the entropy of mixing; the gap is HSE06's without spin–orbit coupling, from that cell's highest filled level to its lowest empty one", "program": "The DFT code, and icet 4.0 for the arrangement", "known_error": "In our one test on a magnet of a 4d or 5d metal HSE06's gap was about 2 eV wider than the measured one, and in 44 magnetic insulators of 3d metals it missed by 0.7 eV on average."}, "notes": ["The gap is that of one small arrangement, whose outermost levels may lie on a few atoms, so it can differ in a larger cell.", "In our tests two codes' mixing energies differed by up to 1.3 meV per atom, which here would be 0.08 eV in the interaction parameter.", "Without a U, r²SCAN's gap in a compound with moments on an open d shell can be several times too narrow, or missing.", "HSE06 can hold up the moments of an open d shell, and open a false gap in a compound that is really a metal, or make a real gap far too wide.", "r²SCAN can choose the wrong magnetic order for an end member, or give one to a crystal that really has none.", "Spin–orbit coupling is left out, though it is strong on Ru, and can change or remove the moments, and with them the order and any gap.", "The cell holds a single Ru atom, so it shows an isolated impurity and no clusters.", "The distances are means over each shared site's 6 nearest atoms.", "The formation energy is relative to bcc Ta, hcp Ru and O₂ molecules."], "values": {"band_gap_eV": 2.65, "mixing_energy_meV_per_atom": 9.8, "interaction_parameter_eV_per_shared_site": 0.585, "formation_energy_eV_per_atom": -2.952, "net_spin_moment_μB_per_atom": 0.05, "mean_sizes_of_spin_moments_in_atomic_spheres_μB": {"Ru": 1.35}, "density_g_per_cm3": 8.6, "volume_Å3_per_atom": 11.91, "volume_above_vegards_law_percent": 0.2, "mean_nearest_neighbour_distances_Å": {"Ta–O": 2.0, "Ru–O": 1.96}}, "structure": {"cell": {"a": 12.799, "b": 4.86, "c": 5.519, "beta": 103.75}, "sites": [[{"Ta": 0.938, "Ru": 0.062}, "8f", 0.1404, 0.2466, 0.2672], ["O", "4e", 0, 0.103, 0.25], ["O", "8f", 0.11, 0.4444, 0.9751], ["O", "8f", 0.2048, 0.0711, 0.6278]], "relaxed_in": "r²SCAN", "starting_structure": "one between the relaxed Ta2O5 and Ru2O5, both begun in the structure of Ta2O5, which is a calculated one from the Open Quantum Materials Database"}, "ground_state": {"method": "r²SCAN", "program": "dft", "energy_above_hull_meV_per_atom": 10}, "notes_on_the_results": {"notes": ["The cell's spins were started in the antiferromagnetic order that was found for Ru2O5. No other start was tried, so a lower state may exist, and a real alloy's spins may be disordered. The mixing energy is taken from each end member's own lowest state, which for Ta2O5 has no moments.", "One atom has most of the cell's spin, so the net moment is an isolated impurity's, and tells of no order.", "The structure is the supercell's average, in Ta2O5's symmetry, and the atoms lie up to 0.10 Å from its sites. A learned potential took the relaxation's first steps, and DFT finished it."]}, "run_times": {"this_property": ["r²SCAN single point, 3 runs (14 atoms): from 3 s (48 k-points) to 30 s (240 k-points) on 4 vCPUs (Intel Xeon), summing to 59 s.", "r²SCAN relaxation (14 atoms, 60 k-points, 6 steps): 5 s on 16 vCPUs (Intel Xeon).", "r²SCAN single point with band energies, 2 runs (14 atoms, 60 k-points): 5 s (bands at 39 k-points) and 8 s (bands at 134 k-points) on 16 vCPUs (Intel Xeon).", "r²SCAN single point with band energies (14 atoms, 60 k-points, bands at 17 k-points): 3 s on one H100 GPU.", "r²SCAN+SOC single point with band energies (14 atoms, 48 k-points, bands at 12 k-points): 3 s on one H100 GPU.", "The learned potential PET-MAD, first guess at the structure, which DFT may not use (14 atoms): 11 s on 4 vCPUs (AMD EPYC).", "r²SCAN single point, 6 runs (14 atoms): from 12 s (75 k-points, spin-polarised) to 35 s (120 k-points, spin-polarised, light settings) on 4 vCPUs, summing to 2.2 min.", "r²SCAN single point, 10 runs: from 4 s (14 atoms, 120 k-points, spin-polarised, light settings) to 2.8 min (56 atoms, 150 k-points, spin-polarised) on 16 vCPUs, summing to 7.4 min.", "r²SCAN relaxation, 5 runs: from 13 s (14 atoms, 288 k-points, 6 steps) to 2.7 min (28 atoms, 140 k-points, spin-polarised, 7 steps) on 16 vCPUs, summing to 6.4 min.", "r²SCAN single point with band energies, 4 runs (spin-polarised): from 41 s (14 atoms, 672 k-points, bands at 98 k-points) to 3.2 min (56 atoms, 150 k-points, bands at 73 k-points) on 16 vCPUs, summing to 7.9 min.", "The learned potential PET-OMat, relaxations of the shaken end members, with the choice of their supercell (56 atoms): 21 s on 4 vCPUs (AMD EPYC).", "icet and the learned potential PET-OMat, search for a special quasirandom structure, and its relaxation to start DFT from (56 atoms): 25 s on 4 vCPUs (AMD EPYC).", "HSE06 single point with band energies (56 atoms, 12 k-points, bands at 4 k-points, spin-polarised): 1.9 min on 32 vCPUs (AMD EPYC).", "Together these used 7.2 vCPU-hours and 5 s of an H100.", "Of these, the runs added for a random alloy's supercell (methods run: r²SCAN, a learned potential, HSE06) used 7.2 vCPU-hours and 3 s of an H100.", "A calculation may also rest on runs that weren't added for it.", "Its runs, timed or not, include those on its pure end members."]}}